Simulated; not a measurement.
{"formula": "InAlAs2", "space_group": "R3m", "property": "point defect", "of": {"defect": "interstitial As"}, "method": {"name": "HSE06 supercell at one k-point, with the atoms held where r²SCAN+rVV10 left them after a search in PBEsol, and corrected for its size", "program": "VASP 6.6.1, with our DFT code for the band gap and the permittivities, and pydefect 0.10.1 for the correction", "known_error": "This sort of defect wasn't checked systematically, but donors' levels deeper than 0.1 eV were 0.3 eV from measured ones on average, and anion vacancies' 0.5 eV; it binds localised holes less deeply than our study in r²SCAN, by up to 2 eV in the widest gaps."}, "notes": ["Charges from +1 to −3 were calculated, in a supercell of 48 atoms whose images lie 11.0 Å apart. There, at one mean-value k-point, away from Γ, VASP relaxed 17 defect structures with PBEsol, and then, with r²SCAN+rVV10, the best at each charge that the defect held. A relaxation stops, often at its first step in the second functional, once it is predicted to gain under 4 meV more in the first or 8 meV in the second, and that gain is counted. One that runs out of steps may have up to 50 meV left. The size correction (after Kumagai and Oba) uses a static permittivity of 12.2.", "Each charge's spin was chosen in PBEsol, at a k-point that splits degenerate levels, so a higher one may be the true one. Only its likeliest places were calculated, so a lower one may have been missed. Only the nearest neighbours are listed, so longer bonds may be left out."], "caution": "Some of these results are doubtful; see the notes after them.", "structure": {"cell": {"a": 4.149, "c": 20.368}, "sites": [["In", "3a", 0, 0, 0], ["Al", "3a", 0, 0, 0.4989], ["As", "3a", 0, 0, 0.1293], ["As", "3a", 0, 0, 0.6186]], "relaxed_in": "r²SCAN+rVV10", "starting_structure": "a guess, made by putting other elements into another crystal's structure, and relaxing or resizing it with learned potentials"}, "values": {"host_band_gap_eV": 1.38, "stable_charges": [1, 0, -1], "transition_levels": [{"charges": "+1/0", "above_valence_band_eV": 0.56, "below_conduction_band_eV": 0.82}, {"charges": "0/-1", "above_valence_band_eV": 0.75, "below_conduction_band_eV": 0.63}]}, "ground_state": {"method": "r²SCAN+rVV10", "program": "our DFT code", "energy_above_hull_meV_per_atom": 25, "magnetic_order": "none"}, "notes_on_the_results": {"notes": ["VASP then ran HSE06 on four of the defect's structures and on the perfect cell, with the atoms held. Those are the states that were stable in r²SCAN or might become so, and the hybrid hasn't tested any other charge. The valence-band top is the perfect cell's highest level, moved by r²SCAN's step from its k-point to the true top, and the gap of 1.4 eV is HSE06's by our DFT code.", "As the Fermi level rises through the gap, the defect's charge goes from +1 to 0, then −1. (+1/0) lies 0.56 eV above the valence-band top and 0.82 eV below the conduction-band bottom. (0/−1) lies 0.75 eV above the valence-band top and 0.63 eV below the conduction-band bottom.", "Counting from the valence-band top, the study from r²SCAN+rVV10's energies, in the same gap, has (+1/0) unsettled at 0.41 eV; (0/−1) at 0.72 eV. That study's energy at a charge of 0 isn't plain r²SCAN's, whose self-interaction tends to spread a carrier. The trapped hole's energy is taken from its orbital, as calculated in the same structure without that carrier.", "At a charge of −1, it has 2 Al at 2.34 to 2.59 Å, 1 As at 2.51 Å and 1 In at 2.78 Å, and one As atom has moved 1.3 Å away from it. At a charge of 0, with one unpaired electron and 70% of the atoms' spin on two As, it has 2 Al at 2.36 to 2.79 Å, 1 As at 2.39 Å and 1 In at 2.91 Å, and one As atom has moved 1.2 Å away from it. At a charge of +1, it has 1 Al at 2.34 Å and 2 As at 2.41 to 2.56 Å, and one Al atom has moved 0.9 Å away from it.", "With self-interaction taken out, the study in r²SCAN traps a hole 0.72 eV from the valence-band top, at a charge of 0. Methods can differ by half an eV or more on such a carrier, even on one structure.", "The charge 0 is stable by only 0.09 eV, which is within this method's error, so it may not be stable at all.", "The remaining notes are on the crystal's structure and ground state.", "The crystal lies 25 meV per atom above another structure of this formula, one from Alexandria in space group I-42d.", "At its size, the gap in r²SCAN+rVV10 is typically 20 to 40% too narrow, by our tests, and can be under half the real one."]}, "run_times": {"this_property": ["Our DFT code, r²SCAN single point, 2 runs (4 atoms): 5 s (108 k-points) and 5 s (392 k-points) on 4 vCPUs (AMD EPYC).", "Our DFT code, r²SCAN single point with band energies, 3 runs (4 atoms): from 5 s (108 k-points, bands at 68 k-points) to 6 s (196 k-points, bands at 4 k-points) on 4 vCPUs (AMD EPYC), summing to 17 s.", "Our DFT code, HSE06 single point with band energies (4 atoms, 196 k-points, bands at 1 k-point): 26 s on 16 vCPUs (AMD EPYC).", "Our DFT code, r²SCAN DFPT Γ-point phonons, permittivity and Born charges with their ground state (4 atoms, 256 k-points, 1,372-point k-mesh for the density and further k-points of its own for the field's response): 38 s on 16 vCPUs (AMD EPYC).", "pydefect, finite-size charge corrections, 27 runs: 2 to 3 s each on 4 vCPUs (Intel Xeon), summing to 56 s.", "Its runs, timed or not, include those on the perfect crystal, and the semilocal search for the defect's structures."]}}